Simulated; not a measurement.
{"formula": "LaRhPdSb2", "space_group": "P4/nmm", "property": "optical response and colour of a metal", "method": {"name": "r²SCAN", "program": "dft", "known_error": "In our tests on 21 metals, its reflectance near 633 nm missed the measured one by 4 percentage points in the median, but by 19 to 28 in copper, TiN and AuAl₂, and in an earlier test by 38 in VN."}, "notes": ["The spectrum is that of independent particles, without local fields or spin–orbit coupling. The free electrons' damping isn't calculated, but taken as 0.1 eV. The transitions between bands are smeared by 0.1 eV, and their lifetimes, which would smooth peaks and dips, are left out.", "A reflectance is a flat surface's at normal incidence, and the colour is that of its mirror reflection in daylight. They and ε are means over polarisations. The film is free-standing and has that mean ε, and the sunlight is AM1.5G. The sphere is far smaller than the wavelength, and a value for a range is a mean over photon energy. The dip is the lowest clear local minimum from 390 to 750 nm, and its place is only rough.", "r²SCAN misplaces the f levels of La, so the transitions from or to them are unreliable.", "The lowest plasmon is taken as the first energy at which ε₁ rises through zero with an ε₂ under 2, or under 5 if that zero is sharp. The strongest peak of energy loss can lie far higher. Over 8 eV ε₁ often grazes zero, so the plasmon can be many eV wide, and another zero could have counted. Its energy hasn't been tested against measurement."], "values": {"unscreened_plasma_energy_of_free_electrons_eV": 4.3, "least_unscreened_plasma_energy_over_polarisations_eV": 3.11, "polarisation_of_plasmon_and_onset": "across c", "lowest_plasmon_eV": 14.73, "interband_onset_eV": null, "reflectance_percent": {"450 nm": 39, "550 nm": 42, "633 nm": 39, "650 nm": 40}, "permittivity_at_633_nm": {"ε1": 2.1, "ε2": 10}, "dip_in_reflectance": {"wavelength_nm": 620, "reflectance_percent": 39}, "interband_ε2": {"0.5 eV": 44, "0.75 eV": 26, "1 eV": 24, "1.25 eV": 17, "1.5 eV": 14, "2 eV": 9.9, "3 eV": 11, "5 eV": 7.1}, "colour_CIELAB": {"L*": 70, "a*": -4, "b*": 2, "C*": 4}, "sunlight_absorbed_by_an_opaque_piece_percent": 48, "daylight_through_a_10_nm_film_percent": 36, "width_of_hyperbolic_range_eV": 0.0, "absorption_of_a_small_sphere_in_water_um2_per_um3": {"400 to 700 nm": 18, "700 to 1350 nm": 8.9}, "mean_interband_ε2_from_800_to_2500_nm": 23}, "structure": {"origin_choice": 2, "cell": {"a": 4.625, "c": 10.421}, "sites": [["La", "2c", 0.25, 0.25, 0.2466], ["Rh", "2c", 0.25, 0.25, 0.6157], ["Pd", "2a", 0.75, 0.25, 0], ["Sb", "2b", 0.75, 0.25, 0.5], ["Sb", "2c", 0.25, 0.25, 0.8642]], "relaxed_in": "r²SCAN", "starting_structure": "a calculated one from the Open Quantum Materials Database"}, "ground_state": {"method": "r²SCAN", "program": "dft", "energy_above_hull_meV_per_atom": 0, "magnetic_order": "none"}, "notes_on_the_results": {"notes": ["The free electrons' plasma energy is 4.30 eV (4.8 across c and 3.1 along c). The plasmon is given for light polarised across c, where the crystal conducts best. That polarisation's ε₁ first rises through zero at 1.81 eV, but with an ε₂ of 9.8 that is too damped to count as a plasmon. The lowest zero that is sharp, or has little loss, is the plasmon at 14.73 eV.", "Up to 8 eV, the mean ε₂ of the transitions between bands has local peaks of 13 at 2.3 eV and 9.0 at 5.6 eV. For light polarised across c, the ε₂ of the transitions between bands is already over 1 at 0.3 eV, the lowest energy that is looked at, so no onset is given. A clear window, in which it stays under 1 just above the plasmon, is looked for only where the plasmon lies under 5 eV.", "At 633 nm, depending on the polarisation, it reflects 36% across c and 45% along c, a contrast of 9 points.", "Between 0.5 and 5 eV, a small sphere of it in water absorbs with its most prominent peak at 1.84 eV, where its cross-section for each volume is 17 μm² per μm³ and ε is 0.57 + 9.4i for the polarisation that absorbs most. By 5 eV that cross-section has risen further, to 47. The sphere's plasmon needs ε₁ near −3.5 and a small ε₂.", "From 5.83 eV to 6.43 eV, ε₁ is negative for one polarisation and positive for another, and that is the widest of several such stretches. But to count as hyperbolic it has to be larger in size than ε₂ in both, and no such range is 0.05 eV wide. Within that stretch it comes nearest at 6.28 eV, where ε is −1.2 + 7.4i across c and 1.0 + 7.2i along c."]}, "run_times": {"this_property": ["r²SCAN single point with independent-particle optics (10 atoms, 294 k-points, 147-point k-mesh for the optics, 185 bands, k·p interpolation between the k-points): 1.8 min on 4 vCPUs (AMD EPYC)."]}}